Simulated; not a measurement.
{"formula": "LiInSe2", "space_group": "Pna2_1", "property": "point defect", "of": {"defect": "F on Se's site", "site": ["Se", "4a", 0.0824, 0.121, 0.3722]}, "method": {"name": "r²SCAN+rVV10 supercell at one k-point, searched from several starting structures in PBEsol, corrected for its size, and set against HSE06's band edges", "program": "VASP 6.6.1, with our DFT code for the band edges and the permittivity, and pydefect 0.10.1 for the correction"}, "notes": ["Charges from +1 to −3 were calculated, in a supercell of 48 atoms whose images lie 9.9 Å apart. There, at one mean-value k-point, away from Γ, VASP relaxed 21 defect structures with PBEsol, and then, with r²SCAN+rVV10, the best at each charge that the defect held. A relaxation stops, often at its first step in the second functional, once it is predicted to gain under 4 meV more in the first or 8 meV in the second, and that gain is counted. One that runs out of steps may have up to 50 meV left. The size correction (after Kumagai and Oba) uses a static permittivity of 7.5 to 8.4 by axis. Of two sites it is on the one that is lowest at a charge of +1, by 0.02 eV in PBEsol. Its other charges were started only there, and on another site its levels may differ.", "F₂ is taken as no richer than at 1000 K and 1 bar, and all else is at 0 K.", "The remaining notes are on the crystal's structure and ground state.", "The gap in r²SCAN+rVV10 is typically 20 to 30% too narrow, by our tests."], "caution": "Some of these results are doubtful; see the notes after them.", "values": {"host_band_gap_eV": 2.66, "stable_charges": [1, -1], "transition_levels": [{"charges": "+1/-1", "above_valence_band_eV": 1.58, "below_conduction_band_eV": 1.08}], "formation_energy_with_fermi_level_at_valence_band_top_eV": {"+1": 0.38, "0": 2.12, "-1": 3.53, "-2": 6.75}, "formation_energy_with_fermi_level_in_mid_gap_eV": 1.7, "growth_for_these_energies": {"favours_the_defect": "most", "chemical_potentials_from_elements_at_0_K_eV": {"F": -4.39, "Se": -0.79}, "in_equilibrium_with": ["solid LiF from the Materials Project", "solid InSe from the Materials Project"]}, "capture_of_a_carrier": {"charge_before": -1, "captures": "hole", "zero_phonon_line_eV": 1.41, "relaxation_energy_eV": 0.77, "mean_phonon_energy_meV": 16, "huang_rhys_factor": 47.5, "classical_barrier_to_nonradiative_capture_eV": 0.14, "emission_peak_if_radiative_eV": 0.64, "emission_width_at_300_K_eV": 0.48}}, "structure": {"cell": {"a": 7.22, "b": 8.419, "c": 6.824}, "sites": [["Li", "4a", 0.0872, 0.1233, 0], ["In", "4a", 0.0802, 0.6257, 0.0019], ["Se", "4a", 0.0811, 0.6307, 0.3823], ["Se", "4a", 0.0824, 0.121, 0.3722]], "relaxed_in": "r²SCAN+rVV10", "starting_structure": "a calculated one from the Materials Project"}, "ground_state": {"method": "r²SCAN+rVV10", "program": "our DFT code", "energy_above_hull_meV_per_atom": 0, "magnetic_order": "none"}, "notes_on_the_results": {"notes": ["Aligned by the mean electrostatic potential, HSE06's valence-band top lies 0.29 eV below r²SCAN+rVV10's, and its conduction-band bottom 0.19 eV above r²SCAN+rVV10's, whose gap is 2.17 eV with the supercell's settings. Unless it is said below, a deep level stays put while those edges move, so its depth changes by that edge's shift.", "The level (+1/−1) takes more than one electron at once (negative U), and there the charge 0 lies 0.16 eV higher.", "At a charge of +1, it has 2 Li at 1.92 to 1.95 Å and 1 In at 2.23 Å, where Se had 2 Li at 2.54 Å and 2 In at 2.59 Å (of which 1 In is now 3.84 Å away), and lies 0.6 Å off the site, and one In atom has moved 0.7 Å away from the defect's site. At a charge of −1, it has 2 Li at 1.82 Å and 1 In at 2.39 Å, where Se had 2 Li at 2.54 Å and 2 In at 2.59 Å (of which 1 In is now 3.15 Å away), and lies 0.9 Å off the site, and 2 In atoms have moved 0.6 to 0.7 Å off their sites.", "At a charge of −1 the defect can capture a hole from the valence-band top, which frees 1.41 eV. The atoms then move, by 13.9 amu^½ Å in mass-weighted distance, and give 0.77 eV to phonons, so the emission peaks at 0.64 eV. Of that relaxation, 0.09 eV is the correction for the cell's size, mostly for the ions' polarisation beyond it. The motion and its forces are only those within the cell. By the forces that set off that motion, the phonons' mean energy is 16 meV, and so the Huang–Rhys factor is 47. That makes the band 0.26 eV wide at half its height in the cold, and 0.48 eV at 300 K. The two states' parabolas cross 0.14 eV up, which is the classical barrier to capture without light. Any error in HSE06's gap passes into these energies. This capture is at the level (0/−1), 1.41 eV above the valence-band top and 1.24 eV below the conduction-band bottom. That isn't among the levels above, since the state at a charge of 0 misses being stable by 0.16 eV where it comes nearest. In that state, with one unpaired electron and 45% of the atoms' spin on one In, it has 2 Li at 1.91 to 1.94 Å and 1 In at 2.22 Å, where Se had 2 Li at 2.54 Å and 2 In at 2.59 Å (of which 1 In is now 3.17 Å away), and lies 0.7 Å off the site. Stiff modes rule the phonons' mean energy, so the Huang–Rhys factor is a lower bound. In our tests in GaN, this method's emission peaks were 0.15 to 0.9 eV too low.", "With the Fermi level at the valence-band top, the formation energy is 10.03 eV at a charge of −3. By these runs that charge is never stable, and in a larger cell the defect may not keep it.", "Only the nearest neighbours are listed, so longer bonds may be left out. HSE06 often makes so wide a gap too narrow, by a few tenths of an eV or, in the widest, by over 2 eV, so levels may lie further from one edge or both than is given, and one just inside the true gap may be missed. The edges' error also passes into the formation energies of charged states, and of those with a shallow or localised carrier.", "Another form of this crystal is 1 meV per atom lower, so this one may be unstable to a distortion that this supercell can't hold."], "on_the_method": {"known_error": "Twenty donors' levels were 0.15 eV from measured ones on average, but the seven deeper than 0.1 eV were 0.4 off and the worst 1.4; formation energies were 0.5 eV off for Schottky and Frenkel pairs, nearly all in halides, and a like calculation of neutral oxygen vacancies was 0.8 eV off."}}, "run_times": {"this_property": ["Our DFT code, r²SCAN single point, 2 runs (16 atoms): 13 s (24 k-points) and 29 s (96 k-points) on 4 vCPUs (Intel Xeon 6975P-C).", "Our DFT code, r²SCAN single point with band energies, 3 runs (16 atoms): from 15 s (24 k-points, bands at 4 k-points) to 53 s (54 k-points, bands at 4 k-points) on 4 vCPUs (Intel Xeon), summing to 2.0 min.", "Our DFT code, HSE06 single point (16 atoms, 36 k-points): 1.8 min on 16 vCPUs (AMD EPYC).", "Our DFT code, r²SCAN DFPT Γ-point phonons, permittivity and Born charges with their ground state (16 atoms, 36 k-points, further k-points of its own for the field's response): 73 s on 16 vCPUs (AMD EPYC).", "pydefect, finite-size charge corrections, 22 runs: 2 to 3 s each on 4 vCPUs, summing to 45 s.", "Its runs, timed or not, include those on the perfect crystal, and any on an element, but not those behind its hull of competing phases."]}}